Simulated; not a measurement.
{"formula": "Cr2B", "space_group": "Fddd", "property": "electric field gradients and quadrupole couplings", "method": {"name": "r²SCAN", "program": "dft", "known_error": "In our tests on 74 crystals, none a known magnet or with a U, 83 quadrupole couplings lay typically 10% from the measured ones, but small ones can be far off, and in four salts with nearly degenerate d orbitals Fe's Mössbauer splittings were mostly 1.6 to 3 times too large."}, "notes": ["The gradients are for atoms at rest. Vzz is the tensor's principal value of largest size. A coupling is the size of eQVzz/h, for the isotope's tabulated quadrupole moment Q (Stone, IAEA, INDC(NDS)-0833, 2021). A site's number counts its element's sites in the structure's order.", "The gradients are those of the magnetic state, whose order, uneven filling of the orbitals or slight distortion can give a site a gradient or an asymmetry that the structure's symmetry forbids. Where it makes a site's atoms differ, the largest is given. An NQR line leaves out the hyperfine field of that order, which would split it.", "The remaining notes are on the crystal's structure and ground state.", "r²SCAN puts the magnetic metals Cr, Fe and Co too low in energy beside many of their compounds, so one that has been made can seem unstable, most of all where that element is among its competing phases.", "r²SCAN can give a metal moments that are too large, or that the real one lacks, and can choose the wrong order."], "caution": "Some of these results are doubtful; see the notes after them.", "structure": {"origin_choice": 2, "cell": {"a": 4.228, "b": 7.338, "c": 14.582}, "sites": [["Cr", "16f", 0.125, 0.2908, 0.125], ["Cr", "16g", 0.125, 0.125, 0.5412], ["B", "16g", 0.125, 0.125, 0.2505]], "relaxed_in": "r²SCAN", "starting_structure": "a calculated one from the Materials Project"}, "values": {"sites": {"Cr1": {"Vzz_1e21_V_per_m2": 1.96, "asymmetry": 0.33, "isotope": "53Cr", "quadrupole_coupling_size_MHz": 7.11, "highest_NQR_line_MHz": 3.62}, "Cr2": {"Vzz_1e21_V_per_m2": 1.22, "asymmetry": 0.4, "isotope": "53Cr", "quadrupole_coupling_size_MHz": 4.42, "highest_NQR_line_MHz": 2.27}, "B": {"Vzz_1e21_V_per_m2": 1.11, "asymmetry": 0.05, "Vzz_axis": "towards a neighbouring B", "isotope": "11B", "quadrupole_coupling_size_MHz": 1.09, "highest_NQR_line_MHz": 0.545}}}, "ground_state": {"method": "r²SCAN", "program": "dft", "energy_above_hull_meV_per_atom": 58, "magnetic_order": "antiferromagnetic"}, "notes_on_the_results": {"notes": ["By Löwdin's projections, B's p orbital along the axis of Vzz holds 0.75 electrons, and the two across it 0.98 each on average. These counts move charge from anions to cations, so they compare only between sites with like neighbours, and to about 0.03 electron. They can explain a change of tens of percent in a gradient, but no smaller one.", "At Cr1 and Cr2, a coarser mesh of k-points may change the gradient by up to a quarter, or by 0.04 × 10²¹ V/m² where it is small.", "The remaining notes are on the crystal's structure and ground state.", "In its magnetic order, a distortion shifts atoms by up to 0.02 Å, which is averaged out in the structure that is given."]}, "run_times": {"this_property": ["r²SCAN single point with electric field gradients, 2 runs (12 atoms, spin-polarised): 1.8 min (768 k-points) and 3.1 min (1,620 k-points) on 16 vCPUs (AMD EPYC).", "r²SCAN single point (12 atoms, 768 k-points, spin-polarised): 4.0 min on 16 vCPUs (AMD EPYC).", "Together these used 2.4 vCPU-hours."]}}